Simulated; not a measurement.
{"material": "amorphous Ga₀.₈Ta₀.₂O₁.₇ on monolayer WS₂", "family": "amorphous insulators on monolayer channels", "design": {"channel": "WS2", "host": "Ga", "guest": "Ta", "share": 0.2, "nitrogen": 0}, "what": "one periodic stack of amorphous Ga₀.₈Ta₀.₂O₁.₇ and monolayer WS₂, with two interfaces", "formula": "Ga37Ta9W12H8O82S24", "method": "A stack is periodic, with one perfect trigonal prismatic sheet of 12 formula units between the two faces of a film of the insulator. The film was melted and quenched alone by the learned potential PET-MAD, with every mass set to 25 u, and four hydrogens on each face, which extra anions balance (two H₂O in an oxide). Restraints kept it within 21 Å, the anions apart, and each hydrogen on an anion near its face. That potential, with D3's dispersion, laid the sheet on the film and set the stack's height. Then r²SCAN+rVV10 relaxed its atoms for up to about eight steps at Γ, and r²SCAN at one other k-point lined up the sheet and the film's middle by the potentials at their atoms. The insulator's edges are medians over 6 cells of the glass alone, which PET-MAD quenched and r²SCAN relaxed. They are from PBE0 with 1/ε∞ of exact exchange, in one snapshot of PET-MAD's zero-point and 300 K vibrations. The sheet is cut from the 2H crystal, as r²SCAN+rVV10 relaxes that. Its edges are the free sheet's in HSE06, each moved as spin–orbit coupling moves r²SCAN's. The code is our DFT code, but for the crystal, the spin–orbit shifts and the glass's ε∞, which are VASP's.", "check_against_measurements": {"summary": "This method failed its check, against 20 barriers for holes by photoemission on MoS₂ and WS₂ of one or more layers. A change of insulator was 1.31 eV off (root mean square), where 0.5 was allowed and predicting no change gives 1.28. The values were 1.0 eV off, and the worst, one each of TiO₂ and ZnO, 2.5 eV. Three changes of channel on silica were 0.95 eV off, against 0.57. Six conduction edges by internal photoemission were from 0.4 eV too low to 1.4 eV too high. These figures are from before hydrogen was tethered to the anions in the melt. The channel's gap, which the barrier for electrons subtracts, is unchecked, as are the density, the permittivity and the bonds.", "properties": {}}, "caveats": ["The barriers rest on the dipoles of the film's faces, which the potential and the assumed amount of hydrogen set, and the standard errors leave that out. The potential feels no long-range field, and nothing keeps a film unpolarised. So a stack's barriers are for the film's middle, between faces whose own can differ by 2 eV. An insulator that is grown on a sheet may meet it quite differently, and its screening of the sheet's gap isn't included.", "A stack has a gap if r²SCAN gives it over 0.3 eV at its one k-point. The others are averaged in, and the mean is unsound if they are the majority.", "By our own rule, a cell is partly crystallised if its cations' strongest Bragg peak is over half a perfect crystal's. Glassy ones have 0.15 to 0.4 of it, and some lie between.", "The hybrid's gaps of these glasses can miss those of real films by about 2 eV either way. Silica's is 9.9 eV against a measured 8.9 (Afanas'ev and Stesmans, 2000).", "The quick quench leaves defects in some films, such as molecules of water, or silicon with under four anions."], "this_stack": {"electron_barrier_ev": -0.166, "hole_barrier_ev": 3.55, "r2scan_gap_at_one_k_point_ev": 1.713}, "mean_of_all_stacks": {"electron_barrier_ev": 0.358, "hole_barrier_ev": 3.028, "percent_with_a_gap": 100.0}, "partly_crystallised": false, "strongest_bragg_peak_of_the_cations": 0.193, "closest_pair_across_without_hydrogen": {"atoms": "S–O", "angstrom": 2.86}, "hydrogens_on_no_anion": 0, "oxygens_with_two_or_more_hydrogens": 1, "quench_ps": 15.0, "structure_from_learned_potential": {"lattice_angstrom": [[10.97, 0.0, 0.0], [-5.485, 9.5, 0.0], [0.0, 0.0, 25.14]], "sites_fractional": [["W", 0.1786, 0.6886, 0.0717], ["S", 0.846, 0.3543, 0.0103], ["S", 0.8445, 0.3562, 0.1341], ["W", 0.3454, 0.0224, 0.0718], ["S", 0.0119, 0.6879, 0.0088], ["S", 0.0109, 0.6899, 0.133], ["W", 0.1788, 0.1895, 0.0716], ["S", 0.8453, 0.8556, 0.0079], ["S", 0.8456, 0.8584, 0.1314], ["W", 0.3449, 0.5223, 0.072], ["S", 0.0135, 0.1912, 0.009], ["S", 0.011, 0.1878, 0.1335], ["W", 0.5116, 0.8555, 0.0713], ["S", 0.1785, 0.5219, 0.0099], ["S", 0.1793, 0.5232, 0.1345], ["W", 0.5112, 0.3557, 0.0718], ["S", 0.1801, 0.0233, 0.0092], ["S", 0.1776, 0.0216, 0.1335], ["W", 0.6789, 0.6904, 0.0707], ["S", 0.3456, 0.3566, 0.0097], ["S", 0.3456, 0.3563, 0.1341], ["W", 0.8452, 0.0235, 0.0701], ["S", 0.5109, 0.6882, 0.0093], ["S", 0.5133, 0.6895, 0.1336], ["W", 0.6785, 0.1888, 0.0719], ["S", 0.3448, 0.8558, 0.0093], ["S", 0.3454, 0.8559, 0.1337], ["W", 0.8456, 0.5219, 0.0711], ["S", 0.5121, 0.1904, 0.0104], ["S", 0.5121, 0.1895, 0.1341], ["W", 0.0119, 0.8562, 0.0704], ["S", 0.678, 0.5218, 0.0094], ["S", 0.6795, 0.5243, 0.1322], ["W", 0.0125, 0.356, 0.0723], ["S", 0.6769, 0.0229, 0.0088], ["S", 0.6789, 0.022, 0.1333], ["Ga", 0.4609, 0.0085, 0.8452], ["O", 0.8808, 0.1626, 0.6575], ["O", 0.5218, 0.1231, 0.483], ["Ga", 0.4507, 0.6507, 0.7132], ["O", 0.2709, 0.909, 0.8467], ["Ga", 0.8901, 0.5962, 0.5785], ["O", 0.9235, 0.8329, 0.3449], ["O", 0.5856, 0.4238, 0.2477], ["Ta", 0.0168, 0.1466, 0.6074], ["O", 0.3555, 0.9789, 0.6325], ["Ta", 0.3862, 0.1625, 0.628], ["O", 0.0594, 0.0952, 0.5422], ["O", 0.8741, 0.1862, 0.5557], ["Ga", 0.0994, 0.1421, 0.4706], ["Ga", 0.4086, 0.4684, 0.8595], ["O", 0.804, 0.0667, 0.7681], ["O", 0.2029, 0.0664, 0.362], ["O", 0.8278, 0.9508, 0.5965], ["O", 0.5394, 0.1378, 0.9001], ["Ta", 0.91, 0.2226, 0.7263], ["O", 0.7812, 0.4305, 0.9091], ["Ga", 0.1539, 0.9285, 0.534], ["O", 0.5916, 0.7009, 0.5356], ["Ga", 0.6078, 0.5445, 0.5716], ["O", 0.6041, 0.6433, 0.3094], ["Ga", 0.1869, 0.6526, 0.5126], ["Ga", 0.3023, 0.408, 0.6352], ["Ga", 0.0983, 0.5244, 0.6155], ["Ga", 0.2235, 0.4041, 0.7614], ["O", 0.7715, 0.2903, 0.7268], ["O", 0.5738, 0.2497, 0.664], ["Ga", 0.2247, 0.4934, 0.324], ["O", 0.0013, 0.7382, 0.8741], ["O", 0.8943, 0.7667, 0.7833], ["Ga", 0.1484, 0.6162, 0.741], ["O", 0.8053, 0.7257, 0.2286], ["Ga", 0.7996, 0.7034, 0.2997], ["Ga", 0.5537, 0.7767, 0.3269], ["O", 0.4514, 0.7657, 0.659], ["O", 0.4707, 0.344, 0.3405], ["O", 0.0154, 0.7965, 0.5779], ["O", 0.1812, 0.5935, 0.4445], ["O", 0.0913, 0.2189, 0.7267], ["Ta", 0.5927, 0.7264, 0.4587], ["O", 0.561, 0.9228, 0.834], ["Ga", 0.3481, 0.8553, 0.6832], ["O", 0.1732, 0.6541, 0.668], ["O", 0.0625, 0.4836, 0.3417], ["O", 0.3129, 0.0916, 0.5529], ["Ta", 0.0719, 0.8974, 0.3933], ["Ga", 0.6312, 0.0817, 0.3275], ["O", 0.276, 0.6226, 0.5674], ["Ga", 0.6764, 0.3853, 0.3071], ["Ga", 0.6493, 0.2233, 0.4246], ["Ga", 0.3745, 0.1359, 0.3334], ["Ga", 0.891, 0.8342, 0.6193], ["O", 0.7321, 0.9365, 0.4797], ["O", 0.5436, 0.9157, 0.5603], ["O", 0.8425, 0.5596, 0.3045], ["O", 0.564, 0.3653, 0.4486], ["O", 0.2975, 0.2456, 0.4632], ["O", 0.1932, 0.8243, 0.3824], ["O", 0.4645, 0.552, 0.6102], ["O", 0.1179, 0.3656, 0.6159], ["O", 0.313, 0.6218, 0.7634], ["Ga", 0.4648, 0.7217, 0.5877], ["Ga", 0.4169, 0.3792, 0.4111], ["O", 0.8967, 0.4834, 0.6331], ["Ga", 0.4495, 0.9407, 0.5031], ["O", 0.3231, 0.146, 0.6991], ["Ga", 0.5687, 0.1637, 0.7316], ["O", 0.5022, 0.3371, 0.5728], ["O", 0.021, 0.9969, 0.6572], ["Ga", 0.3017, 0.751, 0.4013], ["Ga", 0.4427, 0.2392, 0.5058], ["Ga", 0.7646, 0.5178, 0.4558], ["O", 0.3376, 0.5546, 0.9017], ["O", 0.7003, 0.6513, 0.4424], ["O", 0.8012, 0.2518, 0.8468], ["O", 0.6021, 0.9327, 0.2899], ["O", 0.6857, 0.5154, 0.7154], ["O", 0.1251, 0.0042, 0.7818], ["O", 0.7499, 0.4862, 0.8165], ["O", 0.8011, 0.3504, 0.4701], ["O", 0.7651, 0.6464, 0.6202], ["O", 0.0941, 0.9453, 0.468], ["O", 0.7437, 0.1293, 0.3892], ["Ga", 0.9301, 0.3339, 0.5086], ["Ga", 0.8035, 0.0103, 0.4117], ["O", 0.9843, 0.0533, 0.4129], ["O", 0.5313, 0.1862, 0.8006], ["O", 0.5018, 0.1047, 0.3695], ["O", 0.2543, 0.8403, 0.5123], ["Ta", 0.1129, 0.8382, 0.8029], ["O", 0.2166, 0.8254, 0.741], ["O", 0.014, 0.5228, 0.5444], ["Ga", 0.6218, 0.9129, 0.7691], ["O", 0.7424, 0.3724, 0.3736], ["Ta", 0.6149, 0.3136, 0.8672], ["O", 0.6584, 0.8346, 0.3891], ["O", 0.254, 0.3845, 0.377], ["O", 0.0638, 0.504, 0.8864], ["O", 0.6694, 0.2254, 0.276], ["Ga", 0.9337, 0.5265, 0.3642], ["O", 0.3551, 0.4558, 0.7044], ["O", 0.055, 0.4149, 0.7456], ["O", 0.6309, 0.7573, 0.7405], ["O", 0.0276, 0.62, 0.7915], ["Ga", 0.4629, 0.4649, 0.2854], ["O", 0.3632, 0.683, 0.3466], ["O", 0.4914, 0.3681, 0.8885], ["O", 0.4208, 0.5419, 0.4482], ["O", 0.2329, 0.2216, 0.6213], ["Ga", 0.7507, 0.415, 0.6804], ["O", 0.0767, 0.3135, 0.4781], ["Ta", 0.9335, 0.5526, 0.861], ["O", 0.7522, 0.5421, 0.5288], ["O", 0.3067, 0.4635, 0.267], ["O", 0.5726, 0.5947, 0.8248], ["Ta", 0.7125, 0.625, 0.7763], ["O", 0.9351, 0.6353, 0.4202], ["O", 0.4474, 0.8168, 0.4515], ["O", 0.2659, 0.3442, 0.8193], ["O", 0.5185, 0.9774, 0.7251], ["Ga", 0.7357, 0.9976, 0.5474], ["Ga", 0.219, 0.4492, 0.4386], ["Ga", 0.1414, 0.0844, 0.7186], ["O", 0.3899, 0.1078, 0.2634], ["H", 0.8892, 0.7295, 0.2149], ["H", 0.3045, 0.0691, 0.243], ["H", 0.5885, 0.1829, 0.2518], ["H", 0.6531, 0.5037, 0.2261], ["H", 0.4035, 0.654, 0.9039], ["H", 0.7671, 0.1567, 0.8331], ["H", 0.8422, 0.2528, 0.881], ["H", 0.1621, 0.523, 0.8892]]}, "structure_after_r2scan": {"lattice_angstrom": [[10.97, 0.0, 0.0], [-5.485, 9.5, 0.0], [0.0, 0.0, 25.14]], "sites_fractional": [["W", 0.2184, 0.7458, 0.0747], ["S", 0.8874, 0.4127, 0.0129], ["S", 0.8847, 0.4122, 0.1373], ["W", 0.3851, 0.0788, 0.0739], ["S", 0.0516, 0.7448, 0.0119], ["S", 0.0513, 0.7466, 0.1368], ["W", 0.2186, 0.246, 0.0742], ["S", 0.8847, 0.9126, 0.011], ["S", 0.8856, 0.9151, 0.1353], ["W", 0.3852, 0.5795, 0.0747], ["S", 0.053, 0.248, 0.0117], ["S", 0.0516, 0.2449, 0.1368], ["W", 0.5517, 0.9124, 0.0741], ["S", 0.2184, 0.5794, 0.0125], ["S", 0.2193, 0.5801, 0.1376], ["W", 0.5513, 0.4122, 0.0742], ["S", 0.2188, 0.0797, 0.0114], ["S", 0.2182, 0.0786, 0.1363], ["W", 0.7184, 0.7466, 0.0741], ["S", 0.3849, 0.4132, 0.0119], ["S", 0.3851, 0.4123, 0.1369], ["W", 0.8853, 0.0802, 0.0735], ["S", 0.551, 0.7452, 0.0117], ["S", 0.5525, 0.7467, 0.137], ["W", 0.7187, 0.246, 0.0742], ["S", 0.3844, 0.9115, 0.0116], ["S", 0.3857, 0.913, 0.1366], ["W", 0.8851, 0.5788, 0.0746], ["S", 0.5522, 0.2468, 0.012], ["S", 0.5515, 0.2448, 0.1364], ["W", 0.0514, 0.9126, 0.0736], ["S", 0.7186, 0.5793, 0.0119], ["S", 0.7177, 0.579, 0.1362], ["W", 0.0527, 0.4131, 0.0752], ["S", 0.7178, 0.0797, 0.0113], ["S", 0.7187, 0.079, 0.1364], ["Ga", 0.447, 0.9912, 0.8454], ["O", 0.8626, 0.139, 0.6569], ["O", 0.506, 0.1036, 0.481], ["Ga", 0.4388, 0.6353, 0.7133], ["O", 0.2561, 0.8922, 0.8458], ["Ga", 0.878, 0.5781, 0.5776], ["O", 0.9126, 0.811, 0.3526], ["O", 0.5758, 0.4078, 0.2462], ["Ta", 0.0054, 0.129, 0.6085], ["O", 0.336, 0.958, 0.6314], ["Ta", 0.3735, 0.1442, 0.6273], ["O", 0.0498, 0.0831, 0.5429], ["O", 0.8623, 0.1689, 0.5557], ["Ga", 0.0911, 0.1305, 0.472], ["Ga", 0.3892, 0.4494, 0.858], ["O", 0.7864, 0.058, 0.7712], ["O", 0.1988, 0.0621, 0.3594], ["O", 0.8179, 0.9331, 0.5961], ["O", 0.526, 0.1207, 0.8999], ["Ta", 0.8957, 0.2044, 0.725], ["O", 0.7632, 0.4165, 0.9097], ["Ga", 0.1451, 0.9099, 0.5341], ["O", 0.581, 0.6842, 0.5353], ["Ga", 0.5955, 0.5272, 0.5712], ["O", 0.5989, 0.631, 0.3068], ["Ga", 0.1739, 0.6335, 0.5109], ["Ga", 0.2904, 0.391, 0.6352], ["Ga", 0.0863, 0.5068, 0.6142], ["Ga", 0.2087, 0.3893, 0.7598], ["O", 0.7567, 0.2718, 0.7252], ["O", 0.5609, 0.2307, 0.6618], ["Ga", 0.2154, 0.479, 0.3234], ["O", 0.9841, 0.7177, 0.8731], ["O", 0.8778, 0.7442, 0.7809], ["Ga", 0.1318, 0.6001, 0.7397], ["O", 0.8335, 0.7793, 0.2365], ["Ga", 0.7969, 0.697, 0.3004], ["Ga", 0.5459, 0.7617, 0.3258], ["O", 0.4353, 0.7466, 0.6581], ["O", 0.4645, 0.3319, 0.3383], ["O", 0.0035, 0.7782, 0.5767], ["O", 0.1753, 0.5788, 0.4429], ["O", 0.0762, 0.1987, 0.7246], ["Ta", 0.5864, 0.7101, 0.4581], ["O", 0.5304, 0.8894, 0.8329], ["Ga", 0.3318, 0.8362, 0.6825], ["O", 0.1578, 0.6383, 0.6662], ["O", 0.0544, 0.4731, 0.3391], ["O", 0.3008, 0.0758, 0.5522], ["Ta", 0.0726, 0.8968, 0.3936], ["Ga", 0.6241, 0.0683, 0.326], ["O", 0.2631, 0.6032, 0.5661], ["Ga", 0.669, 0.3722, 0.3053], ["Ga", 0.6373, 0.2043, 0.4228], ["Ga", 0.3687, 0.124, 0.3298], ["Ga", 0.8811, 0.8167, 0.619], ["O", 0.7252, 0.9206, 0.4795], ["O", 0.5324, 0.8982, 0.5595], ["O", 0.8316, 0.5485, 0.3046], ["O", 0.5534, 0.3474, 0.4466], ["O", 0.2885, 0.2327, 0.4629], ["O", 0.1864, 0.8149, 0.3849], ["O", 0.4517, 0.534, 0.6093], ["O", 0.1047, 0.347, 0.6165], ["O", 0.2961, 0.6033, 0.7616], ["Ga", 0.4516, 0.7038, 0.587], ["Ga", 0.4064, 0.3616, 0.409], ["O", 0.8847, 0.4649, 0.632], ["Ga", 0.439, 0.9231, 0.5021], ["O", 0.3143, 0.1277, 0.6998], ["Ga", 0.5518, 0.1458, 0.7307], ["O", 0.4894, 0.3194, 0.5717], ["O", 0.0111, 0.9783, 0.6568], ["Ga", 0.2948, 0.7383, 0.4004], ["Ga", 0.4322, 0.2227, 0.5047], ["Ga", 0.7521, 0.4951, 0.4565], ["O", 0.3309, 0.5514, 0.8974], ["O", 0.6946, 0.6356, 0.4435], ["O", 0.8003, 0.2518, 0.8467], ["O", 0.5928, 0.9177, 0.2894], ["O", 0.6687, 0.4939, 0.7129], ["O", 0.1082, 0.9838, 0.7815], ["O", 0.7329, 0.4662, 0.8158], ["O", 0.7839, 0.3243, 0.4708], ["O", 0.7541, 0.6292, 0.6191], ["O", 0.0881, 0.9353, 0.4688], ["O", 0.7316, 0.1096, 0.3887], ["Ga", 0.9179, 0.3152, 0.5082], ["Ga", 0.7951, 0.9937, 0.4113], ["O", 0.9785, 0.0442, 0.4135], ["O", 0.5208, 0.1681, 0.8005], ["O", 0.4917, 0.0891, 0.3672], ["O", 0.2439, 0.8218, 0.5123], ["Ta", 0.096, 0.8182, 0.8038], ["O", 0.1979, 0.8046, 0.7404], ["O", 0.0016, 0.5045, 0.5431], ["Ga", 0.6063, 0.8963, 0.7693], ["O", 0.733, 0.3512, 0.371], ["Ta", 0.5987, 0.2971, 0.8679], ["O", 0.6514, 0.8172, 0.3884], ["O", 0.2444, 0.3697, 0.3765], ["O", 0.0556, 0.4951, 0.89], ["O", 0.6662, 0.2131, 0.2749], ["Ga", 0.9224, 0.5089, 0.364], ["O", 0.3431, 0.4398, 0.7041], ["O", 0.0402, 0.398, 0.7408], ["O", 0.6193, 0.745, 0.7392], ["O", 0.013, 0.5983, 0.7924], ["Ga", 0.4568, 0.4538, 0.2831], ["O", 0.3557, 0.668, 0.3464], ["O", 0.4711, 0.3485, 0.8865], ["O", 0.4152, 0.5267, 0.4468], ["O", 0.2213, 0.2037, 0.6226], ["Ga", 0.7374, 0.3956, 0.6786], ["O", 0.0698, 0.3017, 0.4789], ["Ta", 0.9196, 0.5312, 0.8622], ["O", 0.7377, 0.5192, 0.529], ["O", 0.2989, 0.4504, 0.2667], ["O", 0.5491, 0.5688, 0.8192], ["Ta", 0.6967, 0.6008, 0.7746], ["O", 0.9241, 0.6027, 0.4242], ["O", 0.44, 0.8022, 0.4505], ["O", 0.2427, 0.3251, 0.8186], ["O", 0.5022, 0.9595, 0.7241], ["Ga", 0.725, 0.9801, 0.5474], ["Ga", 0.2137, 0.4353, 0.4388], ["Ga", 0.1318, 0.0671, 0.7186], ["O", 0.3839, 0.0879, 0.2612], ["H", 0.9278, 0.8077, 0.2245], ["H", 0.3106, 0.0778, 0.2371], ["H", 0.5919, 0.1712, 0.248], ["H", 0.6355, 0.4714, 0.2181], ["H", 0.3928, 0.6504, 0.8901], ["H", 0.782, 0.1711, 0.8241], ["H", 0.8307, 0.2335, 0.8805], ["H", 0.1553, 0.5164, 0.8919]]}, "definitions": "The barrier for holes is the channel's valence edge less the insulator's, and that for electrons is the insulator's conduction edge less the channel's. By our own rule, the glass's valence edge passes over one filled level for every 20 anions, which in oxides usually puts it 0.2 to 0.7 eV under the highest, and with nitrogen can put it further. Its conduction edge passes over up to as many empty levels that are spread over fewer than ten atoms.", "run_times": ["r²SCAN and HSE06 on the channel in our DFT code, 2 runs (3 to 12 atoms): 22 to 28 s each on 16 vCPUs (AMD EPYC, Intel Xeon).", "melt, quench and vibrations of the glass with PET-MAD, 6 runs (119 atoms): 1,304 to 4,100 s each on 4 vCPUs (AMD EPYC, Intel Xeon).", "r²SCAN relaxation of the glass in our DFT code, 6 runs (119 atoms): 457 to 924 s each on 16 vCPUs (AMD EPYC, Intel Xeon).", "levels of the glass in our DFT code, once with HSE06 and twice with dielectric-dependent PBE0, 6 runs (119 atoms): 410 to 1,255 s each on 16 vCPUs (AMD EPYC, Intel Xeon).", "melt and quench of the film with PET-MAD, 16 runs (136 atoms): 1,053 to 2,653 s each on 4 vCPUs (AMD EPYC, Intel Xeon).", "relaxation of the sheet on the film with PET-MAD and D3, 16 runs (172 atoms): 337 to 1,108 s each on 4 vCPUs (AMD EPYC, Intel Xeon).", "r²SCAN+rVV10 relaxation of the stack in our DFT code, 16 runs (172 atoms): 67 to 192 s each on 16 vCPUs (AMD EPYC, Intel Xeon)."]}